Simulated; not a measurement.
{"film": "amorphous In–Zn oxide (In:Zn = 1:3)", "defect": "two H in an oxygen vacancy", "method": "Plane-wave PAW DFT in VASP 6.6.1, with the potentials In_d, Ga_d_GW, Zn, O and H, at 450 eV, in a periodic amorphous cell of about 72 metal atoms, made self-consistent at the one k-point (¼, ¼, ¼). Each run begins with a rough one in PBEsol, which in a charged cell gives a BRMIX warning, as it starts from neutral atoms. Every run is a single point at a structure that r²SCAN relaxed in our DFT code, in a cell that a learned potential had quenched. A defect's structure is a minimum from a search about one site. It needn't be the lowest there, nor its charge the stable one. The cell has one defect for about 100 O, and a uniform background cancels any charge. Its O are matched to the perfect film's by the least movement, which also names any vacant site, and a distance from the defect is from the nearest of that site and its H. r²SCAN and LAK are meta-GGAs, and HSE06 is a screened hybrid. A quadrupole coupling, as NMR sees it, is C_Q = eQV_zz/h, where V_zz is the largest principal value in size of the electric field gradient at the nucleus, with the atoms at rest and no spin. η is that tensor's asymmetry, from 0 to 1, and near 1 the sign of C_Q means little. Q is 2.85783 for ²H, −25.58 for ¹⁷O, 772 for ¹¹⁵In, 107 for ⁷¹Ga and 122 for ⁶⁷Zn, in mb (Pyykkö, Mol. Phys. 116, 1328, 2018), the last good to 8%. The cores are frozen, so their polarisation is left out. The atoms described are any H, any hydroxyl's O, the nearest metal to any H on metal and, where electrons are trapped, the nearby metal or pair of metals whose spheres gain most s electrons in r²SCAN. Beside an H, those must also match the metals that hold the electrons in our DFT code. If that leaves no O or no metal, the most changed one is added, which is that within 4 Å whose 1s level the defect moves most, up or down. In, Ga and Zn count as bonded to O within 2.65, 2.35 and 2.5 Å, and to H within 2.45, 2.2 and 2.25, and H to O within 1.3.", "film's_making": "The film is modelled by 7 cubic, periodic and stoichiometric cells of 153 atoms, with no surface and no hydrogen of their own. A learned potential cooled each from a melt, at 30 K/ps from 1,900 to 700 K, at no pressure. Most compositions were cooled more slowly, but those like this one then tend to crystallise. 3 more of this film's cells were dropped for beginning to crystallise. r²SCAN relaxed the cells to zero pressure, though a cube keeps a shear stress of about 1 GPa, and aged them: it put a vacancy (neutral, and +2) or a proton at each O, or a hydride beside each metal atom, relaxed, undid that and relaxed again, and kept any form that was over 0.04 eV lower with no O–O or metal–metal bond. A wider search can still find lower ones. A sputtered or ALD film isn't made so, and its structure may differ.", "known_errors": "Against PySCF's r²SCAN with all electrons in 11 small molecules, the gradients at In, Ga and Zn were on average 10 to 12% too small with the usual potentials, and 2 to 4% with semicore ones, which free the next s and p shells. With either they were about 4% too small at O, and 3% too large at H. In four cells of amorphous InGaZnO₄, semicore potentials raised In's by 10%, Ga's by 9% and Zn's by 4%. No value here is corrected for that. In five defects' cells with the usual potentials, a cutoff of 600 eV or four k-points moved an element's in r²SCAN by under 1% on average. No larger cell was tried, and no second code has repeated a film.", "lab_check": "Against seven measured couplings of Zn, Ga and O in crystalline oxides and hydroxides, r²SCAN's median miss was 20%, which misses our bar of 15%, LAK's 20% and HSE06's 18%. r²SCAN's were 20 to 26% too small at three Ga, 43% at the one Zn, and up to 17% too large at three O. With semicore potentials, which we tried afterwards, its median miss was 18%. We found none at In or H, or in a film.", "series": "Quadrupole couplings: pairs of H in oxygen vacancies in amorphous In–Zn oxide (In:Zn = 1:3)", "cell": {"name": "cell 6, site 104", "atoms_with_no_defect": "In18 Zn54 O81", "side_Å": 12.46, "film's_density_g/cm³": 6.03}, "charge": "0", "hydrogen_is": "two H on metals", "metals_about_the_vacant_site_in_the_perfect_film": "Zn4", "atoms_within_4_Å_of_the_defect_or_described_below,_by_their_numbers_in_this_cell,_xyz_in_Å": "the vacant site: 0.09 0.54 -0.10; H 152: 0.00 0.00 0.00; H 153: -0.36 1.29 -2.29; Zn 44: -1.18 0.48 -1.18; Zn 62: -0.70 -0.48 1.44; Zn 18: 0.86 0.77 -3.64; Zn 33: 1.66 -1.01 -1.21; O 100: -0.16 2.37 -4.39; Zn 55: 0.08 3.86 -2.88; O 102: 2.21 0.54 -2.04; Zn 56: -2.06 2.43 -4.09; O 84: -1.28 -2.38 1.01; O 101: -2.60 1.56 -0.42; O 105: 0.81 -0.57 2.74; O 139: -1.86 -1.26 -1.86; O 106: 2.39 2.38 0.52; O 128: 2.77 -1.24 0.47; O 143: 0.13 -0.93 -4.36; Zn 49: 0.59 3.56 0.63; Zn 38: -0.95 -2.83 -0.99; Zn 48: 1.66 -2.02 1.78; O 80: -2.08 0.62 2.30; O 119: 0.95 -2.68 -1.45; O 125: -0.43 4.20 -0.88; O 116: 0.14 2.75 2.33; O 98: 1.99 3.52 -2.78; O 91: -3.13 3.14 -2.64; Zn 71: 2.67 2.39 -1.38; In 16: -1.90 -1.15 -4.03; O 118: -2.85 0.68 -4.67; Zn 63: 3.48 0.50 0.97; In 10: 1.64 1.49 3.04; In 2: -2.48 3.78 -0.69; O 94: 2.58 1.36 -4.53; Zn 41: -3.56 0.57 0.95; Zn 66: -4.17 1.85 -1.64", "about_this_form": ["The perfect film here is a lower form of the cell, to which the search for this defect led.", "The film doesn't go back once this defect is undone, so its changes include a lasting rearrangement."], "nuclei": [{"nucleus": "²H of atom 152", "is": "an H on metal", "neighbours_(and_how_many_O_each_metal_has)": "Zn at 1.67 Å (3 O), Zn at 1.74 Å (2 O); nearest O at 2.88 and 2.91 Å", "C_Q_MHz": {"r²SCAN": 0.044, "LAK": 0.046, "HSE06": 0.046}, "η": {"r²SCAN": 0.83, "LAK": 0.82, "HSE06": 0.85}}, {"nucleus": "²H of atom 153", "is": "an H on metal", "neighbours_(and_how_many_O_each_metal_has)": "Zn at 1.59 Å (2 O), Zn at 1.89 Å (4 O); nearest O at 2.38 and 2.69 Å", "C_Q_MHz": {"r²SCAN": 0.068, "LAK": 0.07, "HSE06": 0.069}, "η": {"r²SCAN": 0.2, "LAK": 0.2, "HSE06": 0.22}}, {"nucleus": "¹⁷O of atom 100", "is": "the most changed O within 4 Å", "neighbours_(and_how_many_O_each_metal_has)": "Zn at 1.92 Å (4 O), Zn at 1.98 Å (4 O), Zn at 2.04 Å (4 O), Zn at 2.14 Å (4 O)", "from_the_defect_Å": 2.38, "in_the_perfect_film": "Zn at 1.95 Å (4 O), Zn at 2.01 Å (4 O), Zn at 2.03 Å (4 O), Zn at 2.03 Å (4 O)", "moved_from_there_Å": 1.52, "in_the_perfect_film_in_r²SCAN": {"C_Q_MHz": -2.22, "η": 0.62}, "C_Q_MHz": {"r²SCAN": -2.75, "LAK": -2.69, "HSE06": -2.85}, "η": {"r²SCAN": 0.99, "LAK": 0.94, "HSE06": 0.98}}, {"nucleus": "⁶⁷Zn of atom 62", "is": "the nearest metal to an H on metal", "neighbours": "O at 1.96, 1.99 and 2.04 Å; H at 1.67 Å; nearest metal Zn at 2.83 Å", "from_the_defect_Å": 1.67, "in_the_perfect_film": "O at 1.95, 1.97, 2.00 and 2.05 Å; nearest metal Zn at 2.81 Å", "moved_from_there_Å": 0.11, "in_the_perfect_film_in_r²SCAN": {"C_Q_MHz": 7.9, "η": 0.48}, "C_Q_MHz": {"r²SCAN": -8.1, "LAK": -8.4, "HSE06": -8.5}, "η": {"r²SCAN": 0.62, "LAK": 0.6, "HSE06": 0.61}}, {"nucleus": "⁶⁷Zn of atom 44", "is": "the nearest metal to an H on metal", "neighbours": "O at 1.94 and 1.99 Å; H at 1.59 and 1.74 Å; nearest metal Zn at 2.83 Å", "from_the_defect_Å": 1.59, "in_the_perfect_film": "O at 1.95, 1.96, 1.97 and 2.03 Å; nearest metal Zn at 2.99 Å", "moved_from_there_Å": 0.42, "in_the_perfect_film_in_r²SCAN": {"C_Q_MHz": -3.9, "η": 0.46}, "C_Q_MHz": {"r²SCAN": 14.6, "LAK": 14.7, "HSE06": 15.1}, "η": {"r²SCAN": 0.68, "LAK": 0.69, "HSE06": 0.72}}], "other_atoms_within_4_Å": {"columns": "the atom (and its neighbours), its distance from the defect in Å, C_Q in MHz in the perfect film in r²SCAN, the same here in r²SCAN, LAK and HSE06, and η here in r²SCAN", "rows": ["Zn 18 (4 O and 1 H, was 4 O) 1.89 16.0 9.3 9.3 9.3 0.32", "Zn 33 (3 O, was 4 O) 2.29 -26.7 46.8 47.4 48.0 0.91", "Zn 55 (4 O) 2.68 -11.1 -19.8 -20.2 -20.3 0.85", "O 102 (Zn4) 2.69 -2.90 -3.07 -2.90 -3.20 0.18", "Zn 56 (4 O) 2.73 19.5 -18.9 -19.3 -19.8 0.72", "O 84 (Zn4) 2.89 -2.03 1.73 1.65 1.82 0.60", "O 101 (InZn3) 2.89 2.51 2.98 2.82 3.09 0.12", "O 105 (InZn3) 2.91 2.23 2.21 2.09 2.30 0.83", "O 139 (InZn3) 2.91 -1.43 1.12 1.10 1.18 0.48", "O 106 (InZn3) 3.01 -2.07 -2.93 -2.87 -2.99 0.66", "O 128 (Zn4) 3.07 2.24 1.50 1.46 1.53 0.54", "O 143 (InZn2) 3.08 5.27 5.48 5.10 5.72 0.28", "Zn 49 (4 O) 3.14 13.6 -24.2 -24.6 -25.3 0.16", "Zn 38 (4 O) 3.15 18.5 -10.9 -11.2 -11.3 0.78", "Zn 48 (3 O, was 4 O) 3.16 34.5 52.7 53.8 53.4 0.22", "O 80 (InZn3) 3.16 -3.41 -3.06 -2.96 -3.23 0.41", "O 119 (Zn3, was Zn4) 3.19 -2.90 4.97 4.64 5.16 0.33", "O 125 (InZn3) 3.24 -1.95 -1.93 -1.85 -1.93 0.48", "O 116 (In3Zn) 3.28 2.56 2.88 2.65 3.01 0.65", "O 98 (In2Zn2) 3.28 -1.22 -1.65 -1.61 -1.64 0.92", "O 91 (InZn3) 3.34 -3.06 3.22 3.04 3.34 0.56", "Zn 71 (4 O) 3.35 -14.8 -19.1 -19.5 -19.8 0.51", "In 16 (5 O) 3.37 -254 -239 -236 -256 0.26", "O 118 (In2Zn2) 3.50 -1.24 1.05 0.99 1.16 0.95", "Zn 63 (4 O) 3.56 -19.6 -18.3 -18.6 -18.8 0.56", "In 10 (5 O) 3.63 -217 -211 -210 -223 0.82", "In 2 (5 O) 3.64 136 -114 -114 -121 0.03", "O 94 (InZn3) 3.70 -1.50 1.74 1.75 1.76 0.82", "Zn 41 (4 O) 3.73 -11.1 -11.2 -11.5 -11.7 0.80", "Zn 66 (4 O) 3.90 -22.5 -23.6 -24.0 -24.9 0.12"]}, "run_times": ["r²SCAN ground state, with core levels and field gradients, in VASP, 2 runs (153 to 154 atoms): 417 to 655 s each on 16 vCPUs (AMD EPYC, Intel Xeon).", "LAK ground state, with core levels and field gradients, in VASP (154 atoms): 724 s on 16 vCPUs (Intel Xeon).", "HSE06 ground state, with core levels and field gradients, in VASP (154 atoms): 2,410 s on 16 vCPUs (AMD EPYC)."]}